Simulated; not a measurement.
{"title": "Selective deposition: binding and first reactions of GeCl₄ [germanium tetrachloride] on Si(100)-(2×1), with one Cl on each dimer atom", "notation": "A star marks what is bound to the surface.", "series": [{"series": "Selective deposition: GeCl₄ [germanium tetrachloride] on each surface", "what_changes": "the surface"}, {"series": "Selective deposition: each precursor on Si(100)-(2×1), with one Cl on each dimer atom", "what_changes": "the precursor"}], "method": {"slab": "The slab was cut from the bulk crystal, with 7 atomic layers and an H-capped back. The lowest 2 layers and their H are held. For this record DFT relaxed all but the 32 held atoms of the slab's 80 (Si₅₆H₁₆Cl₈), in a periodic cell of 10.87 by 10.87 Å at 90° (1.18 nm²) that is 30 Å high.", "dft": "Plane-wave PAW DFT, with a cutoff of 510 eV (around which the plane waves fade out), a 2×2 mesh of k-points shifted from Γ by 0.5 and 0.5 of a step, Gaussian smearing of 0.01 eV and a dipole correction. Each gas is one molecule in a box, at the same cutoff. Structures were converged on r²SCAN+rVV10's own forces, to 0.03 eV/Å unless a doubt says otherwise, by our optimiser, in which a learned potential only chooses the next point. Each energy is then a single point with a search for lower electronic states, magnetic ones included. The values in HSE06-D3(BJ), optB88-vdW, rev-vdW-DF2 and ωB97M-V are such single points on r²SCAN+rVV10's structures, and not those methods' own minima or saddles. ωB97M-V was run only where r²SCAN+rVV10 gives the slab a gap of over 1.2 eV in all the states concerned.", "search_for_poses": "Poses of the whole molecule were proposed by the learned potential PET-MAD-S 1.6.0 and another learned potential, from 208 starts and by brief heating. DFT relaxed 6 of the lowest. The bound state is the lowest that stayed whole, of those and of the reactions' own starts, and a lower one may exist.", "search_for_reactions": "The sorts of reaction were chosen by rule, from the molecule's groups and the face's sites. Each was searched with the potential PET-MAD (PET-MAD-S 1.6, learned from r²SCAN without spin), with D3(BJ) added, from many docked starts at a few sites of each kind and from the lowest poses, by climbing from half-made bonds and by driving them. A second search with a learned potential proposed further paths. DFT followed the likeliest paths of the likeliest sorts, going by their tops and by how firmly their products are held. A product is its own path's, and a lower one may lie at another site. A saddle has a negative curvature in DFT, and was followed down on both sides. No barrier was searched for between the gas, the bound state and a path's own start. A lower path, or another reaction altogether, may exist.", "warnings": "The optimiser's points go through the program's interface for dynamics, which can warn of a trajectory's energy whenever the search jumps to an unrelated structure. A real change of electronic state at a given structure shows against its single point, and is then listed as a doubt.", "states": "All of these are r²SCAN+rVV10's, unless a key names another method. An atom's number is its place in the cell, and a bonded neighbour is any atom within about 1.3 times the sum of the covalent radii, which at a saddle can be a mere contact. Energies count from the surface before the step, with any arriving gas far away. An imaginary wavenumber is from DFT's curvature along a direction that the optimiser's model gave, so its size is a lower limit. Bader's charges are left out where their basins were doubtful, and on a slab with covalent bonds between like atoms, where their signs can mislead. Löwdin's are on another scale, and are too positive by the electrons that their orbitals miss, as their mean shows. Atoms' moments are Hirshfeld's. A slab's gap and edges are those of the whole thin slab at its k-points, surface states and underside included, so they aren't the material's own. Those points omit Γ, so they can overstate even the slab's gap, and serve only to compare states. Where a molecule has no bound empty level, its LUMO is a state of its box. The dipole is the whole cell's, and is positive where its positive end is on top. Lists of vibrations hold the other atoms still, and so can give a smaller imaginary one. Positions are those of the molecule and the atoms that hold it, with the vacuum along +z."}, "known_errors": ["This method's transition states missed our check against measurements: r²SCAN+rVV10 put 18 of 19, mostly of small molecules on silicon and metals, lower against the gas than experiments do, and was off by 0.38 eV on average (76% of their mean size, or 3.7 decades in a rate at 250 °C), and rev-vdW-DF2 by 0.30 eV (59%). A second check judged r²SCAN+rVV10's mean errors by pass marks that we fixed beforehand. Its measurements are mostly of small molecules, and its desorptions mostly of weakly bound ones, near 200 K. The 55 free-energy barriers to desorption from metals were 22% off, mostly too high, which passes, but is no better than guessing one value for all (rev-vdW-DF2 was 30% off, mostly too low, and misses). Without Au and Ag r²SCAN+rVV10's error is 32%, which would miss. The 31 on bare oxides and graphite were 18% off, which passes (rev-vdW-DF2 was 29% off, and misses). The 20 prefactors of desorption were 1.5 decades off, mostly too high, which only just passes, but is no better than guessing one value for all. The 16 free-energy barriers to a first reaction on metals were 26% off, mostly too low, which misses (rev-vdW-DF2 was 26% off, mostly too low, and misses). The 14 free-energy barriers to a layer's decomposition on metals were 51% off, mostly too high, which misses, and is no better than guessing one value for all (rev-vdW-DF2 was 50% off, and misses). The worst was four times too high, in a perfect layer that left its fragments no free site, and 3 more layers gave no value. The 10 chances that a precursor reacts at a collision were 4.2 decades off, too high in 8, which misses, and is no better than guessing one value for all (rev-vdW-DF2 was 4.0 decades off, too high in 8, and misses). About half of those references are our estimates from the dose that saturates a face, whereas the calculation is for its best site. The 12 chances that H₂ or CH₄ reacts at a collision with a metal were 1.6 decades off, too high in 12, which passes (rev-vdW-DF2 was 1.0 decades off, too high in 10, and passes). The 43 full layers' densities were 27% off, which misses. On metals the outcome was right for 42 of 43 molecules that react on heating, and 18 of 27 that leave whole, which misses. Another 5 of its slowest cases hadn't ended. No rate was checked for a precursor of Mo, Ru or Hf, on a native oxide, or for any precursor on a layer.", "In r²SCAN+rVV10, 39 bound states moved by 0.02 eV on average (1% of the binding), and by 0.2 eV at most. The tops of 34 fastest reactions moved by 0.11 eV (11% of the barrier): four were lower by 0.1 to 0.5 eV, and three were higher, the worst by 0.8 and 1.2 eV. Once a slower reaction's top fell by 0.5 eV, which made it the fastest. Both searches share their potentials and their rules for sites, so they can miss the same path.", "Outside the rates, energies are electronic ones, extrapolated to no smearing, with no zero-point, thermal or entropy terms and no spin–orbit coupling. They hold for this slab and coverage, and the slab's size wasn't varied for this case.", "The face is one ideal slab, without steps, defects or impurities other than any that its description names, and it carries one such molecule in each cell.", "These are calculated steps on ideal slabs, and no forecast of whether or where a film grows, even where the methods agree. A rule that we built on such steps called 22 of 50 published cases of selective deposition rightly (44%), where always saying “no selectivity” gets 25."], "binding": {"value": {"quantity": "adsorption energy, which is negative where it binds. With its sign turned it's the barrier to desorption, if none lies in the way of adsorption", "eV": {"r²SCAN+rVV10": -0.3, "HSE06-D3(BJ)": -0.37, "optB88-vdW": -0.4, "rev-vdW-DF2": -0.27, "ωB97M-V": -0.34}, "agreement": "The slab's 5 methods with dispersion agree on the sign, and span 0.13 eV, or 43% of r²SCAN+rVV10's value."}, "relaxed_poses_above_the_lowest_in_r²SCAN+rVV10_eV": "0.00, 0.00, 0.01, 0.01, 0.01, 0.01. These are the relaxations' own energies, before any search for a lower magnetic state.", "held_by": "no bond or hydrogen bond, going by distances", "shortest_distances_Å": {"its Cl to the face's Cl": 3.55}, "states": {"the surface alone": {"bonded_neighbours_Å": {"Cl80": "Si56 2.06"}, "loewdin_charges_e": {"Cl80": -0.2, "mean of all atoms": 0.04}, "gap_eV": {"r²SCAN+rVV10": 1.5, "HSE06-D3(BJ)": 1.95}, "band_edges_from_the_vacuum_eV": {"r²SCAN+rVV10": {"highest_filled": -6.22, "lowest_empty": -4.71}, "HSE06-D3(BJ)": {"highest_filled": -6.55, "lowest_empty": -4.6}}, "dipole_e_Å": -0.66}, "the free molecule": {"bonded_neighbours_Å": {"Ge81": "Cl85 2.11, Cl82 2.11, Cl84 2.11, Cl83 2.11", "Cl82": "Ge81 2.11"}, "loewdin_charges_e": {"Ge81": 1.06, "Cl82": -0.19, "mean of all atoms": 0.06}, "homo_lumo_gap_eV": {"r²SCAN+rVV10": 5.29, "HSE06-D3(BJ)": 6.33}}, "the bound molecule": {"bonded_neighbours_Å": {"Cl80": "Si56 2.06", "Ge81": "Cl83 2.12, Cl85 2.12, Cl84 2.12, Cl82 2.12", "Cl82": "Ge81 2.12"}, "loewdin_charges_e": {"Cl80": -0.2, "Ge81": 1.05, "Cl82": -0.2, "mean of all atoms": 0.04}, "gap_eV": {"r²SCAN+rVV10": 1.5, "HSE06-D3(BJ)": 1.95}, "dipole_e_Å": -0.69}}, "vibrations": {"method": "r²SCAN+rVV10, harmonic, with imaginary wavenumbers written as negative", "moving_atoms": "Cl4Ge", "zero_point_energy_less_the_reactants_eV": 0.01, "wavenumbers_per_cm": [450, 446, 442, 385, 169, 168, 167, 127, 126, 42, 35, 30, 22, 13, 8]}, "positions_Å": "Si56 0.50 2.22 14.92; Cl80 -0.04 2.75 16.84; Ge81 0.82 1.91 20.46; Cl82 -0.68 3.40 20.27; Cl83 0.15 0.13 19.54; Cl84 1.19 1.55 22.51; Cl85 2.60 2.58 19.54"}, "reactions": [{"sort": "scission of its Ge–Cl bond", "equation": "GeCl₄ → GeCl₃* + Cl*, opening one of the face's Si–Si bonds", "reacting_bonds": {"where_the_path's_search_began": "with the molecule's Ge brought to a Si atom bonded to one Cl and three Si, and its Cl to a Si atom bonded to one Cl and three Si, across the bond between those", "bonds_to_form": ["Ge81–Si49", "Cl82–Si52"], "bonds_to_break": ["Ge81–Cl82", "Si49–Si52"]}, "outcome": "Two saddles were found on the path.", "doubts": ["Some of these results are doubtful; see the notes after them."], "values": [{"quantity": "barrier, from the bound molecule to the highest saddle", "eV": {"r²SCAN+rVV10": 2.18, "HSE06-D3(BJ)": 2.24, "optB88-vdW": 1.85, "rev-vdW-DF2": 1.91}, "agreement": "The slab's 4 methods with dispersion span 0.39 eV, or 18% of r²SCAN+rVV10's value."}, {"quantity": "energy of the highest saddle, from the reactants apart", "eV": {"r²SCAN+rVV10": 1.89, "HSE06-D3(BJ)": 1.87, "optB88-vdW": 1.45, "rev-vdW-DF2": 1.64}, "agreement": "The slab's 4 methods with dispersion agree on the sign, and span 0.44 eV, or 23% of r²SCAN+rVV10's value."}, {"quantity": "reaction energy with all the products on the surface, from the reactants apart", "eV": {"r²SCAN+rVV10": 1.25, "HSE06-D3(BJ)": 1.11, "optB88-vdW": 0.98, "rev-vdW-DF2": 1.14}, "agreement": "The slab's 4 methods with dispersion agree on the sign, and span 0.27 eV, or 22% of r²SCAN+rVV10's value."}], "notes": ["Where two minima follow each other on the path, the saddle between them wasn't located. They can differ in conformation or in bonding."], "states": [{"state": "the path's start", "is": "a minimum", "energy_eV": -0.29, "lengths_Å": {"Ge81–Si49": 5.71, "Cl82–Si52": 5.19, "Ge81–Cl82": 2.11, "Si49–Si52": 2.42}, "bonded_neighbours_Å": {"Si49": "Cl73 2.06, Si48 2.35, Si41 2.35, Si52 2.42", "Si52": "Cl76 2.06, Si44 2.36, Si43 2.36, Si49 2.42", "Ge81": "Cl82 2.11, Cl83 2.12, Cl84 2.12, Cl85 2.12", "Cl82": "Ge81 2.11"}, "loewdin_charges_e": {"Si49": 0.37, "Si52": 0.37, "Ge81": 1.05, "Cl82": -0.19, "mean of all atoms": 0.04}, "gap_eV": {"r²SCAN+rVV10": 1.5, "HSE06-D3(BJ)": 1.95}, "dipole_e_Å": -0.68}, {"state": "intermediate 1", "is": "a minimum", "energy_eV": 1.71, "lengths_Å": {"Ge81–Si49": 4.03, "Cl82–Si52": 2.54, "Ge81–Cl82": 2.75, "Si49–Si52": 3.33}, "other_bonds_since_the_reactants": "Si49–Cl82 formed"}, {"state": "saddle 1", "is": "a saddle", "energy_eV": 1.83, "lengths_Å": {"Ge81–Si49": 4.3, "Cl82–Si52": 2.29, "Ge81–Cl82": 3.32, "Si49–Si52": 3.6}, "angles_deg": {"Cl82–Ge81–Si49": 30, "Si52–Si49–Ge81": 86, "Ge81–Cl82–Si52": 151, "Si49–Si52–Cl82": 36}, "imaginary_wavenumber_per_cm": 55, "bonded_neighbours_Å": {"Si49": "Cl73 2.02, Cl82 2.21, Si48 2.32, Si41 2.33", "Si52": "Cl76 2.03, Cl82 2.29, Si43 2.32, Si44 2.32", "Ge81": "Cl83 2.19, Cl84 2.22, Cl85 2.22", "Cl82": "Si49 2.21, Si52 2.29"}, "loewdin_charges_e": {"Si49": 0.6, "Si52": 0.56, "Ge81": 0.53, "Cl82": 0.0, "mean of all atoms": 0.04}, "moments_muB": {"cell": 0.0, "Ge81": -0.2}, "gap_eV": {"r²SCAN+rVV10": 0.03, "HSE06-D3(BJ)": 0.07}, "dipole_e_Å": -1.64}, {"state": "intermediate 2", "is": "a minimum", "energy_eV": 1.79, "lengths_Å": {"Ge81–Si49": 4.83, "Cl82–Si52": 2.22, "Ge81–Cl82": 3.83, "Si49–Si52": 3.64}, "other_bonds_since_the_reactants": "Si49–Cl82 formed"}, {"state": "saddle 2", "is": "a saddle", "energy_eV": 1.89, "lengths_Å": {"Ge81–Si49": 3.48, "Cl82–Si52": 2.21, "Ge81–Cl82": 3.2, "Si49–Si52": 3.65}, "angles_deg": {"Cl82–Ge81–Si49": 39, "Si52–Si49–Ge81": 90, "Ge81–Cl82–Si52": 136, "Si49–Si52–Cl82": 35}, "imaginary_wavenumber_per_cm": 54, "bonded_neighbours_Å": {"Si49": "Cl73 2.02, Cl82 2.24, Si48 2.33, Si41 2.34", "Si52": "Cl76 2.02, Cl82 2.21, Si43 2.32, Si44 2.34", "Ge81": "Cl83 2.22, Cl85 2.22, Cl84 2.26", "Cl82": "Si52 2.21, Si49 2.24"}, "loewdin_charges_e": {"Si49": 0.57, "Si52": 0.6, "Ge81": 0.43, "Cl82": 0.04, "mean of all atoms": 0.04}, "gap_eV": {"r²SCAN+rVV10": 0.42, "HSE06-D3(BJ)": 0.68}, "dipole_e_Å": -1.72}, {"state": "the path's end", "is": "a minimum", "energy_eV": 1.25, "lengths_Å": {"Ge81–Si49": 2.49, "Cl82–Si52": 2.09, "Ge81–Cl82": 3.01, "Si49–Si52": 3.99}, "bonded_neighbours_Å": {"Si49": "Cl73 2.10, Si48 2.39, Si41 2.44, Ge81 2.49", "Si52": "Cl76 2.04, Cl82 2.09, Si43 2.33, Si44 2.34", "Ge81": "Cl85 2.15, Cl83 2.15, Cl84 2.15, Si49 2.49", "Cl82": "Si52 2.09"}, "loewdin_charges_e": {"Si49": 0.38, "Si52": 0.63, "Ge81": 0.75, "Cl82": -0.14, "mean of all atoms": 0.04}, "gap_eV": {"r²SCAN+rVV10": 1.54, "HSE06-D3(BJ)": 1.99}, "dipole_e_Å": -0.89}], "vibrations_at_its_top": {"method": "r²SCAN+rVV10, harmonic, with imaginary wavenumbers written as negative", "moving_atoms": "Cl5GeSi3", "zero_point_energy_less_the_reactants_eV": -0.0, "wavenumbers_per_cm": [580, 473, 472, 414, 396, 387, 364, 349, 342, 331, 316, 261, 186, 170, 165, 146, 141, 132, 124, 105, 99, 73, 57, 47, 38, 31, -42]}, "positions_Å": {"saddle 2": "Si41 4.14 6.81 13.85; Si43 3.99 1.33 13.63; Si44 6.76 4.20 13.73; Si48 1.40 3.96 13.62; Si49 2.71 5.33 14.97; Si52 5.31 2.76 14.88; Cl73 1.22 5.97 16.18; Cl76 6.24 1.85 16.42; Ge81 3.83 6.33 18.11; Cl82 3.83 3.80 16.16; Cl83 5.65 6.09 19.35; Cl84 2.57 4.67 18.99; Cl85 2.86 8.11 19.03", "the path's end": "Si41 4.04 6.81 13.86; Si43 4.07 1.27 13.62; Si44 6.70 4.21 13.73; Si48 1.50 3.98 13.80; Si49 2.58 5.49 15.31; Si52 5.39 2.68 14.92; Cl73 0.64 5.95 15.99; Cl76 6.79 1.96 16.21; Ge81 3.26 5.71 17.70; Cl82 3.86 3.12 16.28; Cl83 5.31 5.36 18.25; Cl84 2.14 4.30 18.88; Cl85 2.73 7.60 18.56"}, "notes_on_the_results": {"doubts": ["Si49–Si52 parted between the path's start and intermediate 1, where no saddle was located, so the saddles given are those of other parts of the step.", "Intermediate 1 lies 2.00 eV above the path's start. No path up to it was converged, so a higher saddle may lie there.", "The program warned of the electronic state or energy of saddle 1 (unconfirmed state).", "The program warned of the electronic state or energy of intermediate 2 (unconfirmed state)."]}}], "rates": {"about": "Rates are by transition-state theory, from each named method's energies on r²SCAN+rVV10's structures, with a value for each temperature. The spread is the range of the methods' logarithms. rev-vdW-DF2 and optB88-vdW are close kin, so their agreement shows little. Gases are ideal, with their translation, rigid rotation, symmetry number and spin. Calculated vibrations are r²SCAN+rVV10's harmonic ones, of the whole molecule and of the surface's light atoms that it engages. A small imaginary one counts as real, and any under 50 cm⁻¹ is raised to that. Every site is taken to cover 0.2 nm², to match the calculated one, to ignore its neighbours and to trap each molecule that strikes it while it's empty. Desorption follows from that by detailed balance. “At once” marks a constant over kT/h, about 10¹³ s⁻¹, where this theory fails and no spread is given. A reaction's rate is how fast an unreacted site is converted for good, if that were its only reaction. A product can fall back until its by-product leaves, or until a further step uses it up, which is assumed to take a second. Only the time that a site spends unreacted is counted, so a rate can exceed that step's. The rate includes the wait for a molecule, so it can't exceed the collisions, and methods that all reach that limit may still differ on the barrier. Tunnelling, other conformers and a weakly bound molecule's free gliding are left out, so the spread isn't the whole error. These are single steps on an ideal face, and not rates of growth.", "celsius": [150, 250, 350, 450], "gas_pressure_Pa": 10, "log10_collisions_with_a_site_per_second": [4.2, 4.2, 4.2, 4.1], "the_whole_molecule": {"vibrations": "calculated", "entropy_of_adsorption_J_per_mol_K_at_250_C_and_1_bar": -149, "desorption": {"log10_rate_constant_per_second": {"r²SCAN+rVV10": ["at once", "at once", "at once", "at once"], "rev-vdW-DF2": ["at once", "at once", "at once", "at once"], "optB88-vdW": [12.3, 13.0, "at once", "at once"], "HSE06-D3(BJ)": [12.7, "at once", "at once", "at once"], "ωB97M-V": ["at once", "at once", "at once", "at once"]}}, "log10_share_of_sites_taken_if_it_did_not_react": {"r²SCAN+rVV10": [-9.3, -9.8, -10.1, -10.3], "rev-vdW-DF2": [-9.7, -10.1, -10.3, -10.5], "optB88-vdW": [-8.1, -8.8, -9.3, -9.6], "HSE06-D3(BJ)": [-8.4, -9.1, -9.5, -9.8], "ωB97M-V": [-8.8, -9.4, -9.8, -10.0], "spread": [1.6, 1.3, 1.0, 0.9]}}, "reactions": [{"equation": "GeCl₄ → GeCl₃* + Cl*, opening one of the face's Si–Si bonds", "note": "By r²SCAN+rVV10 at 150 °C its product mostly falls back, so its rate rests on the assumed further step, and would be higher if that is quicker.", "vibrations": "calculated", "over_its_transition_state_from_the_bound_molecule": {"log10_prefactor_per_second_at_250_C": 12.2, "arrhenius_activation_energy_eV_at_250_C": {"r²SCAN+rVV10": 2.18, "rev-vdW-DF2": 1.9, "optB88-vdW": 1.84, "HSE06-D3(BJ)": 2.23}, "log10_rate_constant_per_second": {"r²SCAN+rVV10": [-13.7, -8.7, -5.4, -2.9], "rev-vdW-DF2": [-10.4, -6.1, -3.2, -1.0], "optB88-vdW": [-9.7, -5.5, -2.7, -0.6], "HSE06-D3(BJ)": [-14.4, -9.3, -5.8, -3.3], "spread": [4.7, 3.8, 3.1, 2.7]}}, "log10_reverse_rate_constant_per_second": {"r²SCAN+rVV10": [5.5, 6.9, 7.9, 8.6], "rev-vdW-DF2": [7.2, 8.3, 9.1, 9.6], "optB88-vdW": [7.5, 8.6, 9.3, 9.9], "HSE06-D3(BJ)": [4.1, 5.8, 7.0, 7.8], "spread": [3.4, 2.8, 2.3, 2.1]}, "log10_rate_of_first_reaching_its_product_per_site_per_second": {"r²SCAN+rVV10": [-23.0, -18.6, -15.5, -13.3], "rev-vdW-DF2": [-20.1, -16.2, -13.5, -11.5], "optB88-vdW": [-17.8, -14.3, -11.9, -10.2], "HSE06-D3(BJ)": [-22.8, -18.4, -15.3, -13.1], "spread": [5.2, 4.3, 3.6, 3.1]}, "log10_rate_per_site_per_second": {"r²SCAN+rVV10": [-28.5, -25.5, -23.4, -21.9], "rev-vdW-DF2": [-27.3, -24.5, -22.6, -21.2], "optB88-vdW": [-25.3, -22.9, -21.3, -20.0], "HSE06-D3(BJ)": [-26.9, -24.2, -22.3, -21.0], "spread": [3.2, 2.6, 2.1, 1.9]}}]}, "run_times": ["placing of the adsorbate's starts, by geometry alone: 2 s on 4 vCPUs (Intel Xeon).", "relaxations with a learned potential, and not DFT, 2 runs (85 atoms): 2 to 28 s each on one shared H100.", "anneals by molecular dynamics, and relaxations with a learned potential, and not DFT, 2 runs (85 atoms): 22 to 33 s each on one shared H100.", "search for poses with the learned potential PET-MAD-S 1.6.0 and D3 (85 atoms): 831 s on 16 vCPUs (AMD EPYC).", "r²SCAN+rVV10 relaxation, with the learned potential PET-MAD choosing the steps, 9 runs (80 to 85 atoms): 30 to 103 s each on 16 vCPUs (AMD EPYC, Intel Xeon).", "r²SCAN+rVV10 single point, with a search for lower electronic states, 15 runs (80 to 85 atoms): 52 to 1,954 s each on 16 vCPUs (AMD EPYC, Intel Xeon).", "r²SCAN+rVV10 relaxation of a molecule in the DFT code, with the learned potential PET-MAD choosing the steps (5 atoms): 73 s on 8 vCPUs (Intel Xeon).", "r²SCAN+rVV10 single point of a molecule in the DFT code, with a search for lower electronic states (5 atoms): 90 s on 8 vCPUs (Intel Xeon).", "search for the step's paths with the learned potential PET-MAD and D3(BJ) (85 atoms): 3,312 s on 16 vCPUs (Intel Xeon).", "first guesses at the step's saddles with the learned potential PET-MAD and D3(BJ) (85 atoms): 312 s on 16 vCPUs (AMD EPYC).", "searches for saddles and their ends with a learned potential, and not DFT, 3 runs (85 atoms): 7 to 449 s each on one shared H100.", "turning groups about their bonds, with no energies: 3 s on 4 vCPUs (AMD EPYC).", "checks of the proposed structures with the learned potential PET-MAD and D3(BJ) (85 atoms): 147 s on 8 vCPUs (AMD EPYC).", "r²SCAN+rVV10 search for saddles and their ends in the DFT code, with the learned potential PET-MAD choosing the steps, 2 runs (85 atoms): 3,724 to 4,665 s each on 32 vCPUs (AMD EPYC).", "rev-vdW-DF2 single point of a molecule in the DFT code, with a search for lower electronic states (5 atoms): 64 s on 8 vCPUs (Intel Xeon).", "optB88-vdW single point of a molecule in the DFT code, with a search for lower electronic states (5 atoms): 76 s on 8 vCPUs (Intel Xeon).", "HSE06-D3(BJ) single point of a molecule in the DFT code, with a search for lower electronic states (5 atoms): 75 s on 8 vCPUs (Intel Xeon).", "rev-vdW-DF2 single point, with a search for lower electronic states, 2 runs (80 to 85 atoms): 36 to 75 s each on 16 vCPUs (AMD EPYC).", "optB88-vdW single point, with a search for lower electronic states, 2 runs (80 to 85 atoms): 37 to 221 s each on 16 vCPUs (AMD EPYC, Intel Xeon).", "HSE06-D3(BJ) single point, with a search for lower electronic states (80 atoms): 21 s on one H200.", "rev-vdW-DF2 single points on 4 structures in the DFT code, with a search for lower electronic states (85 atoms): 420 s on 16 vCPUs (AMD EPYC).", "optB88-vdW single points on 4 structures in the DFT code, with a search for lower electronic states (85 atoms): 250 s on 16 vCPUs (AMD EPYC).", "HSE06-D3(BJ) single points on 4 structures in the DFT code, with a search for lower electronic states (85 atoms): 4,892 s on 16 vCPUs (Intel Xeon).", "r²SCAN+rVV10 force constants by finite differences in the DFT code, 5 runs (80 to 85 atoms): 227 to 974 s each on 16 vCPUs (AMD EPYC, Intel Xeon).", "r²SCAN+rVV10 force constants by finite differences in the DFT code (5 atoms): 538 s on 8 vCPUs (Intel Xeon).", "ωB97M-V single point, with a search for lower electronic states (80 atoms): 35 s on one H200.", "ωB97M-V single point of a molecule in the DFT code, with a search for lower electronic states (5 atoms): 323 s on 8 vCPUs (Intel Xeon).", "HSE06-D3(BJ) single point, with a search for lower electronic states (85 atoms): 684 s on 16 vCPUs (Intel Xeon).", "ωB97M-V single point, with a search for lower electronic states (85 atoms): 3,594 s on 16 vCPUs (Intel Xeon)."]}